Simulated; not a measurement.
{"formula": "ScRh2Ge", "space_group": "I4/mmm", "property": "surface energy and work function", "of": {"face": "(0 0 1)", "terminations": ["2 Rh, with ScGe at 1.71 Å beneath it as cut", "ScGe, with 2 Rh at 1.71 Å beneath it as cut"]}, "method": {"name": "r²SCAN on a slab", "program": "dft", "known_error": "In our r²SCAN tests, work functions were 0.2 eV too low on average and up to 0.7 (37 faces of 16 crystals), and five elements' mean surface energies within 21% of measurement; compounds' are untested."}, "notes": ["The surface stress is rough: in our test on one face of a metal, it went from 0.8 to 1.9 N/m with the mesh and the thickness.", "The cut breaks 23.0 Rh–Ge (2.70 Å) and 23.0 Sc–Rh (2.70 Å) bonds per nm², for the two new faces together.", "The slab's two sides differ, so its energy and stress are their means, and any pair of numbers is in the order of the terminations.", "The slab is bare and stoichiometric. A learned potential (PET-OMat) chose its cut and starting positions, from which r²SCAN relaxed it, with its middle held. A reconstruction may have been missed, and no other thickness was tried."], "caution": "The crystal's structure or ground state is in some doubt; see the notes after the results.", "structure": {"cell": {"a": 4.169, "c": 6.845}, "sites": [["Sc", "2a", 0, 0, 0], ["Rh", "4d", 0, 0.5, 0.25], ["Ge", "2b", 0, 0, 0.5]], "relaxed_in": "r²SCAN", "starting_structure": "a calculated one from the Alexandria database", "slab": {"atoms": 20, "thickness_A": 17.1, "surface_cell": {"a": 4.17, "b": 4.17, "gamma": 90.0}}}, "values": {"mean_surface_energy_J_per_m2": 1.87, "work_function_eV": [4.8, 3.21], "mean_tensile_surface_stress_averaged_over_directions_N_per_m": 1.3, "outer_atoms_move_out_from_slab_middle_A": [{"Rh": -0.25}, {"Sc": 0.06, "Ge": -0.14}]}, "ground_state": {"method": "r²SCAN", "program": "dft", "energy_above_hull_meV_per_atom": 19, "magnetic_order": "none"}, "notes_on_the_results": {"notes": ["Another cut of this face gives 1.81 J/m².", "Another cut of this face gives 1.88 J/m².", "The remaining notes are on the crystal's structure and ground state.", "Learned potentials relaxed some other structures of this formula and put them higher, and DFT didn't calculate them, so one may still be lower."]}, "run_times": {"this_property": ["The learned potential PET-OMat, first guess at the structure, which DFT may not use (4 atoms): 9 s on 4 vCPUs (AMD EPYC).", "The learned potential PET-OMat, screening and relaxations of candidate slabs, 3 runs (at most 112 atoms): from 27 s (1 face) to 2.0 min (13 faces) on 16 vCPUs (AMD EPYC), summing to 2.9 min.", "r²SCAN relaxation in a fixed cell, 7 runs (cell with vacuum): from 25 s (20 atoms, 81 k-points, 5 steps) to 63 s (40 atoms, 49 k-points, 4 steps) on 16 vCPUs (Intel Xeon), summing to 5.5 min.", "r²SCAN single point, 10 runs: from 31 s (20 atoms, 169 k-points, cell with vacuum) to 93 s (40 atoms, 100 k-points, cell with vacuum) on 16 vCPUs (Intel Xeon), summing to 10 min.", "r²SCAN single point, 3 runs (4 atoms): from 38 s to 66 s (both of those: 3,211 k-points) on 4 vCPUs (Intel Xeon), summing to 2.5 min.", "Together these used 5.2 vCPU-hours.", "These runs were for 7 cuts of its faces together."]}}